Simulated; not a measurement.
{"formula": "ScMgZrIr", "space_group": "F-43m", "property": "orbital make-up of the electronic states", "method": {"name": "r²SCAN, with Löwdin's projections of the states", "program": "our DFT code", "known_error": "In our tests on 61 crystals, our DFT code and VASP agreed within 0.05 eV on a centre and 1 point on a share nine times in ten, but another choice of orbitals often changes a share by 10 to 60% of itself, and typically moves a centre by 0.1 eV, or by 0.3 for an early metal's d and 0.7 for a metal's p."}, "notes": ["Our DFT code projects the states on free atoms' orbitals, made orthogonal by Löwdin's method, and our own script averages over energy, so counts and shares are approximate.", "A shell's centre is the mean energy of the middle 80% of its filled states, over all its element's atoms, and its marks are the means around their 10% and 90% points. Its count includes its share of the bonds, so a formally empty shell has one too.", "Energies are from the Fermi level, and states are counted down to −12 eV, or −17 for Sc 3d and Zr 4d. A shell may have gaps between its marks, so its centre is a mean and needn't be a level. Weight in a distant band can pull a mark far out, and the centre too.", "Densities of states are of both spins, and are converged to about 5%, except beside narrow peaks and in dips. Those at the Fermi level are averaged over about 0.1 eV, so beside a steep edge they take in its tail.", "The rest of the states lies in shells that aren't named, such as most elements' outer s, or in no orbital, as between the atoms. Most metals' empty p shells aren't projected on, so their neighbours' counts and shares take in part of that weight.", "The d shell of Sc is wide enough to take in part of the neighbours' states, so its weight in the filled states and at the Fermi level can be too high.", "These states are calculated without spin–orbit coupling, which would split Ir 5d."], "caution": "The crystal's structure or ground state is in some doubt; see the notes after the results.", "structure": {"cell": {"a": 6.701}, "sites": [["Sc", "4a", 0, 0, 0], ["Mg", "4c", 0.25, 0.25, 0.25], ["Zr", "4b", 0.5, 0.5, 0.5], ["Ir", "4d", 0.75, 0.75, 0.75]], "relaxed_in": "r²SCAN", "starting_structure": "a calculated one from the Open Quantum Materials Database"}, "values": {"filled_shells": {"Sc 3d": {"electrons_per_atom": 1.9, "centre_eV": -2.27, "lower_mark_eV": -4.1, "upper_mark_eV": -0.5}, "Zr 4d": {"electrons_per_atom": 3.4, "centre_eV": -2.18, "lower_mark_eV": -4.2, "upper_mark_eV": -0.4}, "Ir 5d": {"electrons_per_atom": 8.0, "centre_eV": -3.11, "lower_mark_eV": -3.9, "upper_mark_eV": -2.1}}, "states_at_the_fermi_level_per_eV_per_atom": 0.18, "mean_states_per_eV_per_atom_in_ranges_from_the_fermi_level": {"−1.5 to 0 eV": 0.63, "−0.3 to 0 eV": 0.54, "0 to 0.3 eV": 0.19, "0 to 1.5 eV": 1.09}, "shares_at_the_fermi_level_percent": {"Zr 4d": 37, "Sc 3d": 19, "Ir 5d": 7, "the rest": 37}, "states_at_the_fermi_level_per_eV_per_atom_of_its_element": {"Sc 3d": 0.13, "Zr 4d": 0.26, "Ir 5d": 0.047}}, "ground_state": {"method": "r²SCAN", "program": "our DFT code", "energy_above_hull_meV_per_atom": 95, "magnetic_order": "none"}, "notes_on_the_results": {"notes": ["Within 1.5 eV of the Fermi level the density of states, per eV and atom and averaged over about 0.1 eV, is highest (1.92) at +1.35 eV. Within 1.5 eV of the Fermi level it is lowest (0.13) at +0.05 eV.", "The remaining notes are on the crystal's structure and ground state.", "The ground state's bands, in r²SCAN, touch or overlap only slightly, and that functional can close a real gap."]}, "run_times": {"this_property": ["Our DFT code, r²SCAN single point with density of states (4 atoms, 9×9×9 k-mesh, 17×17×17 k-mesh for the density of states): 34 s on 4 vCPUs (Intel Xeon)."]}}